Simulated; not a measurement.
{"series": "A film of tetragonal (P4mm) BaTiO₃ (001), 17 cation planes thick, at the polar bulk's lattice, between Rh(001) electrodes", "what_changes": "the film's endings", "about": "These values are gathered from the members' own records, and the series may have further members that aren't given here. A pair of members is compared in the methods that have both. The methods disagree on it if two put it in opposite orders, each by more than any stated margin, and it's otherwise too close to tell if one is within that margin. Signs are counted likewise. A percentage is null where the mean size is within the margin. Agreement between methods doesn't show that they're right.", "quantities": [{"quantity": "the electron barrier with the polarisation pointing away from the electrode, where HSE06 was also run in the whole stack, in eV", "methods_and_checks": ["Each is a shorted, periodic stack at 0 K, relaxed in r²SCAN+rVV10 in VASP from one domain, with interfaces that the learned potential PET-MAD proposed. The other methods are single points on that structure. The electrodes are strained onto the film, by amounts and in cells that can differ between members. An alloy is one ordered arrangement. A stack with an electrode of pure Fe, Co or Ni has collinear spin, and any other has no spin, even if it's magnetic. A barrier is the distance from the Fermi level to the film's band edge, extrapolated to its outermost cations along the straight line of the electrostatic potential at its middle's atoms, whose slope is the field. In a polar (001) fluorite that line is fitted with a tail from each face, which falls to 31% a plane, so its field is the one that the middle would have without the faces' distortions. The values with HSE06's edges are r²SCAN+rVV10's, moved by HSE06's shift of the edge in the film's bulk, so for one bulk their changes are r²SCAN+rVV10's own. These ideal interfaces miss our marks against measured ones, which are rough, oxidised and full of defects. Our 52 barriers with HSE06's edges are a mean of 0.6 eV (28%) off, counting three that we couldn't calculate as wholly wrong, and their changes between electrodes 0.47 eV (94%), with 71% of signs right. In GaN the Fermi level always came out too near the valence band, by up to 1.2 eV. In our own tests, HSE06 in the whole stack differed from its edges alone by a mean of 0.15 eV, and by up to 0.7 (25%). An electrode twice as thick moved two stacks' barriers by up to 0.07 eV (3%), and Quantum ESPRESSO matched VASP's PBEsol barriers to a mean of 0.01 eV (under 1%). Faces of nearly the same energy can have very different barriers, and the search can miss a lower one. Between HfO₂, Hf₀.₅Zr₀.₅O₂ and ZrO₂ on one electrode, beyond the usual shift between those films, 30% of the barriers differed by over 0.25 eV (14% of their mean), and the worst by 2.5 eV, which can reverse the change on switching. So such a difference may come from the face that was found, and not from the film or electrode."], "members": [{"member": "ending in BaO", "note": "It has doubts on a band edge that may pin a lower method. ", "HSE06's edges on r²SCAN+rVV10's line-up": 0.75, "HSE06 in the whole stack": 0.91}, {"member": "ending in TiO₂", "note": "It has doubts on the k-mesh. ", "HSE06's edges on r²SCAN+rVV10's line-up": 0.74, "HSE06 in the whole stack": 0.61}], "agreement": {"margin": 0.05, "HSE06 in the whole stack against HSE06's edges on r²SCAN+rVV10's line-up": {"on_each_member's_sign": {"agree": 2, "disagree": 0}, "on_each_pair's_order": {"agree": 0, "disagree": 0, "too_close_to_tell": 1}, "mean_difference": 0.015, "mean_absolute_difference_as_percent_of_the_mean_size": 19.5, "mean_absolute_difference_in_changes_between_members_as_percent_of_their_mean_size": null}}}, {"quantity": "the electron barrier with the polarisation pointing towards the electrode, where HSE06 was also run in the whole stack, in eV", "methods_and_checks": ["Each is a shorted, periodic stack at 0 K, relaxed in r²SCAN+rVV10 in VASP from one domain, with interfaces that the learned potential PET-MAD proposed. The other methods are single points on that structure. The electrodes are strained onto the film, by amounts and in cells that can differ between members. An alloy is one ordered arrangement. A stack with an electrode of pure Fe, Co or Ni has collinear spin, and any other has no spin, even if it's magnetic. A barrier is the distance from the Fermi level to the film's band edge, extrapolated to its outermost cations along the straight line of the electrostatic potential at its middle's atoms, whose slope is the field. In a polar (001) fluorite that line is fitted with a tail from each face, which falls to 31% a plane, so its field is the one that the middle would have without the faces' distortions. The values with HSE06's edges are r²SCAN+rVV10's, moved by HSE06's shift of the edge in the film's bulk, so for one bulk their changes are r²SCAN+rVV10's own. These ideal interfaces miss our marks against measured ones, which are rough, oxidised and full of defects. Our 52 barriers with HSE06's edges are a mean of 0.6 eV (28%) off, counting three that we couldn't calculate as wholly wrong, and their changes between electrodes 0.47 eV (94%), with 71% of signs right. In GaN the Fermi level always came out too near the valence band, by up to 1.2 eV. In our own tests, HSE06 in the whole stack differed from its edges alone by a mean of 0.15 eV, and by up to 0.7 (25%). An electrode twice as thick moved two stacks' barriers by up to 0.07 eV (3%), and Quantum ESPRESSO matched VASP's PBEsol barriers to a mean of 0.01 eV (under 1%). Faces of nearly the same energy can have very different barriers, and the search can miss a lower one. Between HfO₂, Hf₀.₅Zr₀.₅O₂ and ZrO₂ on one electrode, beyond the usual shift between those films, 30% of the barriers differed by over 0.25 eV (14% of their mean), and the worst by 2.5 eV, which can reverse the change on switching. So such a difference may come from the face that was found, and not from the film or electrode."]}, {"quantity": "the electron barrier at the top electrode, with the polarisation pointing towards it, with HSE06's band edges, in eV", "methods_and_checks": ["Each is a shorted, periodic stack at 0 K, relaxed in r²SCAN+rVV10 in VASP from one domain, with interfaces that the learned potential PET-MAD proposed. The other methods are single points on that structure. The electrodes are strained onto the film, by amounts and in cells that can differ between members. An alloy is one ordered arrangement. A stack with an electrode of pure Fe, Co or Ni has collinear spin, and any other has no spin, even if it's magnetic. A barrier is the distance from the Fermi level to the film's band edge, extrapolated to its outermost cations along the straight line of the electrostatic potential at its middle's atoms, whose slope is the field. In a polar (001) fluorite that line is fitted with a tail from each face, which falls to 31% a plane, so its field is the one that the middle would have without the faces' distortions. The values with HSE06's edges are r²SCAN+rVV10's, moved by HSE06's shift of the edge in the film's bulk, so for one bulk their changes are r²SCAN+rVV10's own. These ideal interfaces miss our marks against measured ones, which are rough, oxidised and full of defects. Our 52 barriers with HSE06's edges are a mean of 0.6 eV (28%) off, counting three that we couldn't calculate as wholly wrong, and their changes between electrodes 0.47 eV (94%), with 71% of signs right. In GaN the Fermi level always came out too near the valence band, by up to 1.2 eV. In our own tests, HSE06 in the whole stack differed from its edges alone by a mean of 0.15 eV, and by up to 0.7 (25%). An electrode twice as thick moved two stacks' barriers by up to 0.07 eV (3%), and Quantum ESPRESSO matched VASP's PBEsol barriers to a mean of 0.01 eV (under 1%). Faces of nearly the same energy can have very different barriers, and the search can miss a lower one. Between HfO₂, Hf₀.₅Zr₀.₅O₂ and ZrO₂ on one electrode, beyond the usual shift between those films, 30% of the barriers differed by over 0.25 eV (14% of their mean), and the worst by 2.5 eV, which can reverse the change on switching. So such a difference may come from the face that was found, and not from the film or electrode."]}, {"quantity": "the electron barrier at the top electrode, with the polarisation pointing towards it, in eV", "methods_and_checks": ["Each is a shorted, periodic stack at 0 K, relaxed in r²SCAN+rVV10 in VASP from one domain, with interfaces that the learned potential PET-MAD proposed. The other methods are single points on that structure. The electrodes are strained onto the film, by amounts and in cells that can differ between members. An alloy is one ordered arrangement. A stack with an electrode of pure Fe, Co or Ni has collinear spin, and any other has no spin, even if it's magnetic. A barrier is the distance from the Fermi level to the film's band edge, extrapolated to its outermost cations along the straight line of the electrostatic potential at its middle's atoms, whose slope is the field. In a polar (001) fluorite that line is fitted with a tail from each face, which falls to 31% a plane, so its field is the one that the middle would have without the faces' distortions. These ideal interfaces miss our marks against measured ones, which are rough, oxidised and full of defects. Our 52 barriers with HSE06's edges are a mean of 0.6 eV (28%) off, counting three that we couldn't calculate as wholly wrong, and their changes between electrodes 0.47 eV (94%), with 71% of signs right. In GaN the Fermi level always came out too near the valence band, by up to 1.2 eV. In our own tests, HSE06 in the whole stack differed from its edges alone by a mean of 0.15 eV, and by up to 0.7 (25%). An electrode twice as thick moved two stacks' barriers by up to 0.07 eV (3%), and Quantum ESPRESSO matched VASP's PBEsol barriers to a mean of 0.01 eV (under 1%). Faces of nearly the same energy can have very different barriers, and the search can miss a lower one. Between HfO₂, Hf₀.₅Zr₀.₅O₂ and ZrO₂ on one electrode, beyond the usual shift between those films, 30% of the barriers differed by over 0.25 eV (14% of their mean), and the worst by 2.5 eV, which can reverse the change on switching. So such a difference may come from the face that was found, and not from the film or electrode."], "members": [{"member": "ending in BaO", "note": "It has doubts on a band edge that may pin a lower method.", "r²SCAN+rVV10": 0.73, "PBEsol": 0.59, "LDA": 0.5, "RPBE": 0.62, "TASK": 0.84}, {"member": "ending in TiO₂", "note": "It has doubts on the k-mesh. ", "r²SCAN+rVV10": -0.28, "PBEsol": -0.28, "LDA": -0.28, "RPBE": -0.28, "TASK": -0.29}], "agreement": {"margin": 0.05, "all methods": {"on_each_member's_sign": {"agree": 2, "disagree": 0}, "on_each_pair's_order": {"agree": 1, "disagree": 0}}, "PBEsol against r²SCAN+rVV10": {"on_each_member's_sign": {"agree": 2, "disagree": 0}, "on_each_pair's_order": {"agree": 1, "disagree": 0}, "mean_difference": -0.07, "mean_absolute_difference_as_percent_of_the_mean_size": 13.9, "mean_absolute_difference_in_changes_between_members_as_percent_of_their_mean_size": 13.9}, "LDA against r²SCAN+rVV10": {"on_each_member's_sign": {"agree": 2, "disagree": 0}, "on_each_pair's_order": {"agree": 1, "disagree": 0}, "mean_difference": -0.115, "mean_absolute_difference_as_percent_of_the_mean_size": 22.8, "mean_absolute_difference_in_changes_between_members_as_percent_of_their_mean_size": 22.8}, "RPBE against r²SCAN+rVV10": {"on_each_member's_sign": {"agree": 2, "disagree": 0}, "on_each_pair's_order": {"agree": 1, "disagree": 0}, "mean_difference": -0.055, "mean_absolute_difference_as_percent_of_the_mean_size": 10.9, "mean_absolute_difference_in_changes_between_members_as_percent_of_their_mean_size": 10.9}, "TASK against r²SCAN+rVV10": {"on_each_member's_sign": {"agree": 2, "disagree": 0}, "on_each_pair's_order": {"agree": 1, "disagree": 0}, "mean_difference": 0.05, "mean_absolute_difference_as_percent_of_the_mean_size": 11.9, "mean_absolute_difference_in_changes_between_members_as_percent_of_their_mean_size": 11.9}}}, {"quantity": "the electron barrier at the top electrode, with the polarisation pointing away from it, with HSE06's band edges, in eV", "methods_and_checks": ["Each is a shorted, periodic stack at 0 K, relaxed in r²SCAN+rVV10 in VASP from one domain, with interfaces that the learned potential PET-MAD proposed. The other methods are single points on that structure. The electrodes are strained onto the film, by amounts and in cells that can differ between members. An alloy is one ordered arrangement. A stack with an electrode of pure Fe, Co or Ni has collinear spin, and any other has no spin, even if it's magnetic. A barrier is the distance from the Fermi level to the film's band edge, extrapolated to its outermost cations along the straight line of the electrostatic potential at its middle's atoms, whose slope is the field. In a polar (001) fluorite that line is fitted with a tail from each face, which falls to 31% a plane, so its field is the one that the middle would have without the faces' distortions. The values with HSE06's edges are r²SCAN+rVV10's, moved by HSE06's shift of the edge in the film's bulk, so for one bulk their changes are r²SCAN+rVV10's own. These ideal interfaces miss our marks against measured ones, which are rough, oxidised and full of defects. Our 52 barriers with HSE06's edges are a mean of 0.6 eV (28%) off, counting three that we couldn't calculate as wholly wrong, and their changes between electrodes 0.47 eV (94%), with 71% of signs right. In GaN the Fermi level always came out too near the valence band, by up to 1.2 eV. In our own tests, HSE06 in the whole stack differed from its edges alone by a mean of 0.15 eV, and by up to 0.7 (25%). An electrode twice as thick moved two stacks' barriers by up to 0.07 eV (3%), and Quantum ESPRESSO matched VASP's PBEsol barriers to a mean of 0.01 eV (under 1%). Faces of nearly the same energy can have very different barriers, and the search can miss a lower one. Between HfO₂, Hf₀.₅Zr₀.₅O₂ and ZrO₂ on one electrode, beyond the usual shift between those films, 30% of the barriers differed by over 0.25 eV (14% of their mean), and the worst by 2.5 eV, which can reverse the change on switching. So such a difference may come from the face that was found, and not from the film or electrode."], "members": [{"member": "ending in BaO", "note": "It has doubts on a band edge that may pin a lower method.", "HSE06's edges on r²SCAN+rVV10's line-up": 0.75}, {"member": "ending in TiO₂", "note": "It has doubts on the k-mesh. ", "HSE06's edges on r²SCAN+rVV10's line-up": 0.71}]}, {"quantity": "the electron barrier at the top electrode, with the polarisation pointing away from it, in eV", "methods_and_checks": ["Each is a shorted, periodic stack at 0 K, relaxed in r²SCAN+rVV10 in VASP from one domain, with interfaces that the learned potential PET-MAD proposed. The other methods are single points on that structure. The electrodes are strained onto the film, by amounts and in cells that can differ between members. An alloy is one ordered arrangement. A stack with an electrode of pure Fe, Co or Ni has collinear spin, and any other has no spin, even if it's magnetic. A barrier is the distance from the Fermi level to the film's band edge, extrapolated to its outermost cations along the straight line of the electrostatic potential at its middle's atoms, whose slope is the field. In a polar (001) fluorite that line is fitted with a tail from each face, which falls to 31% a plane, so its field is the one that the middle would have without the faces' distortions. These ideal interfaces miss our marks against measured ones, which are rough, oxidised and full of defects. Our 52 barriers with HSE06's edges are a mean of 0.6 eV (28%) off, counting three that we couldn't calculate as wholly wrong, and their changes between electrodes 0.47 eV (94%), with 71% of signs right. In GaN the Fermi level always came out too near the valence band, by up to 1.2 eV. In our own tests, HSE06 in the whole stack differed from its edges alone by a mean of 0.15 eV, and by up to 0.7 (25%). An electrode twice as thick moved two stacks' barriers by up to 0.07 eV (3%), and Quantum ESPRESSO matched VASP's PBEsol barriers to a mean of 0.01 eV (under 1%). Faces of nearly the same energy can have very different barriers, and the search can miss a lower one. Between HfO₂, Hf₀.₅Zr₀.₅O₂ and ZrO₂ on one electrode, beyond the usual shift between those films, 30% of the barriers differed by over 0.25 eV (14% of their mean), and the worst by 2.5 eV, which can reverse the change on switching. So such a difference may come from the face that was found, and not from the film or electrode."], "members": [{"member": "ending in BaO", "note": "It has doubts on a band edge that may pin a lower method.", "r²SCAN+rVV10": 0.36, "PBEsol": 0.23, "LDA": 0.19, "RPBE": 0.28}, {"member": "ending in TiO₂", "note": "It has doubts on the k-mesh. ", "r²SCAN+rVV10": 0.31, "PBEsol": 0.21, "LDA": 0.19, "RPBE": 0.24, "TASK": 0.43}]}, {"quantity": "the upward polarisation in the film's middle, as a share of the bulk's at the same strain, after relaxing from the upward state", "methods_and_checks": ["Each is a shorted, periodic stack at 0 K, relaxed in r²SCAN+rVV10 in VASP from one domain, with interfaces that the learned potential PET-MAD proposed. The other methods are single points on that structure. The electrodes are strained onto the film, by amounts and in cells that can differ between members. An alloy is one ordered arrangement. A stack with an electrode of pure Fe, Co or Ni has collinear spin, and any other has no spin, even if it's magnetic. The barriers' changes on switching also miss our mark. Eight are a mean of 0.7 eV (130%) from measured ones, which is worse than guessing no change. SrRuO₃'s screening length on BaTiO₃ is 2.1 and 3.4 times two measured ones. An electrode twice as thick moved two stacks' changes by 0.05 eV (14 and 10%). Faces of nearly the same energy can have very different barriers, and the search can miss a lower one. Between HfO₂, Hf₀.₅Zr₀.₅O₂ and ZrO₂ on one electrode, beyond the usual shift between those films, 30% of the barriers differed by over 0.25 eV (14% of their mean), and the worst by 2.5 eV, which can reverse the change on switching. So such a difference may come from the face that was found, and not from the film or electrode."], "members": [{"member": "ending in BaO", "note": "It has doubts on a band edge that may pin a lower method.", "r²SCAN+rVV10": 1.09}, {"member": "ending in TiO₂", "note": "It has doubts on the k-mesh. ", "r²SCAN+rVV10": 0.74}]}, {"quantity": "the top electrode's electron barrier with the polarisation pointing away from it, less that with it pointing towards it, in eV", "methods_and_checks": ["Each is a shorted, periodic stack at 0 K, relaxed in r²SCAN+rVV10 in VASP from one domain, with interfaces that the learned potential PET-MAD proposed. The other methods are single points on that structure. The electrodes are strained onto the film, by amounts and in cells that can differ between members. An alloy is one ordered arrangement. A stack with an electrode of pure Fe, Co or Ni has collinear spin, and any other has no spin, even if it's magnetic. A barrier is the distance from the Fermi level to the film's band edge, extrapolated to its outermost cations along the straight line of the electrostatic potential at its middle's atoms, whose slope is the field. In a polar (001) fluorite that line is fitted with a tail from each face, which falls to 31% a plane, so its field is the one that the middle would have without the faces' distortions. A cubic electrode on a perovskite starts from one registry in both polarities, and otherwise each polarity has its own lowest interfaces. A change in their bonding can outweigh the imperfect screening, and reverse the sign. The barriers' changes on switching also miss our mark. Eight are a mean of 0.7 eV (130%) from measured ones, which is worse than guessing no change. SrRuO₃'s screening length on BaTiO₃ is 2.1 and 3.4 times two measured ones. An electrode twice as thick moved two stacks' changes by 0.05 eV (14 and 10%). Faces of nearly the same energy can have very different barriers, and the search can miss a lower one. Between HfO₂, Hf₀.₅Zr₀.₅O₂ and ZrO₂ on one electrode, beyond the usual shift between those films, 30% of the barriers differed by over 0.25 eV (14% of their mean), and the worst by 2.5 eV, which can reverse the change on switching. So such a difference may come from the face that was found, and not from the film or electrode."]}, {"quantity": "the top electrode's effective screening length, in Å", "methods_and_checks": ["Each is a shorted, periodic stack at 0 K, relaxed in r²SCAN+rVV10 in VASP from one domain, with interfaces that the learned potential PET-MAD proposed. The other methods are single points on that structure. The electrodes are strained onto the film, by amounts and in cells that can differ between members. An alloy is one ordered arrangement. A stack with an electrode of pure Fe, Co or Ni has collinear spin, and any other has no spin, even if it's magnetic. A barrier is the distance from the Fermi level to the film's band edge, extrapolated to its outermost cations along the straight line of the electrostatic potential at its middle's atoms, whose slope is the field. In a polar (001) fluorite that line is fitted with a tail from each face, which falls to 31% a plane, so its field is the one that the middle would have without the faces' distortions. The effective screening length is ε₀ times the barrier's change on switching, over the displacement field's. A cubic electrode on a perovskite starts from one registry in both polarities, and otherwise each polarity has its own lowest interfaces. A change in their bonding can outweigh the imperfect screening, and reverse the sign. The barriers' changes on switching also miss our mark. Eight are a mean of 0.7 eV (130%) from measured ones, which is worse than guessing no change. SrRuO₃'s screening length on BaTiO₃ is 2.1 and 3.4 times two measured ones. An electrode twice as thick moved two stacks' changes by 0.05 eV (14 and 10%). Faces of nearly the same energy can have very different barriers, and the search can miss a lower one. Between HfO₂, Hf₀.₅Zr₀.₅O₂ and ZrO₂ on one electrode, beyond the usual shift between those films, 30% of the barriers differed by over 0.25 eV (14% of their mean), and the worst by 2.5 eV, which can reverse the change on switching. So such a difference may come from the face that was found, and not from the film or electrode."]}, {"quantity": "the field along the polarisation, in MV/cm", "methods_and_checks": ["Each is a shorted, periodic stack at 0 K, relaxed in r²SCAN+rVV10 in VASP from one domain, with interfaces that the learned potential PET-MAD proposed. The other methods are single points on that structure. The electrodes are strained onto the film, by amounts and in cells that can differ between members. An alloy is one ordered arrangement. A stack with an electrode of pure Fe, Co or Ni has collinear spin, and any other has no spin, even if it's magnetic. A barrier is the distance from the Fermi level to the film's band edge, extrapolated to its outermost cations along the straight line of the electrostatic potential at its middle's atoms, whose slope is the field. In a polar (001) fluorite that line is fitted with a tail from each face, which falls to 31% a plane, so its field is the one that the middle would have without the faces' distortions. A cubic electrode on a perovskite starts from one registry in both polarities, and otherwise each polarity has its own lowest interfaces. A change in their bonding can outweigh the imperfect screening, and reverse the sign. The barriers' changes on switching also miss our mark. Eight are a mean of 0.7 eV (130%) from measured ones, which is worse than guessing no change. SrRuO₃'s screening length on BaTiO₃ is 2.1 and 3.4 times two measured ones. An electrode twice as thick moved two stacks' changes by 0.05 eV (14 and 10%). Faces of nearly the same energy can have very different barriers, and the search can miss a lower one. Between HfO₂, Hf₀.₅Zr₀.₅O₂ and ZrO₂ on one electrode, beyond the usual shift between those films, 30% of the barriers differed by over 0.25 eV (14% of their mean), and the worst by 2.5 eV, which can reverse the change on switching. So such a difference may come from the face that was found, and not from the film or electrode."]}]}